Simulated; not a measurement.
{"formula": "Ca6TeSe5", "space_group": "C2/m", "property": "orbital make-up of the electronic states", "method": {"name": "r²SCAN+rVV10, with Löwdin's projections of the states", "program": "our DFT code", "known_error": "In our tests on 61 crystals, our DFT code and VASP agreed within 0.05 eV on a centre and 1 point on a share nine times in ten, but another choice of orbitals often changes a share by 10 to 60% of itself, and typically moves a centre by 0.1 eV, or by 0.3 for an early metal's d and 0.7 for a metal's p."}, "notes": ["Our DFT code projects the states on free atoms' orbitals, made orthogonal by Löwdin's method, and our own script averages over energy, so counts and shares are approximate.", "A shell's centre is the mean energy of the middle 80% of its filled states, over all its element's atoms, and its marks are the means around their 10% and 90% points. Its count includes its share of the bonds, so a formally empty shell has one too.", "Energies are from the valence-band top, and states are counted down to −17 eV. A shell may have gaps between its marks, so its centre is a mean and needn't be a level. Weight in a distant band can pull a mark far out, and the centre too.", "The shares of the highest filled and the lowest empty state are means over any states that are degenerate with them. Those within 0.3 eV can differ, since a flatter band nearby can outweigh that state.", "The rest of the states lies in shells that aren't named, such as most elements' outer s, or in no orbital, as between the atoms. Most metals' empty p shells aren't projected on, so their neighbours' counts and shares take in part of that weight.", "The empty d shell of Ca is projected on for the shares, and not for the counts.", "The d shell of Ca is wide enough to take in part of the neighbours' states, so its weight in the filled states can be too high.", "These states are calculated without spin–orbit coupling, which would split Se 4p and Te 5p.", "The remaining notes are on the crystal's structure and ground state.", "The gap in r²SCAN+rVV10 is typically 20 to 30% too narrow, by our tests.", "With spin–orbit coupling a gap in r²SCAN+rVV10 is usually too narrow, so it needn't be nearer the real one than the gap without."], "values": {"filled_shells": {"Te 5s": {"electrons_per_atom": 1.8, "centre_eV": -9.84, "lower_mark_eV": -9.9, "upper_mark_eV": -9.7}, "Te 5p": {"electrons_per_atom": 5.4, "centre_eV": -1.29, "lower_mark_eV": -2.7, "upper_mark_eV": -0.5}, "Se 4p": {"electrons_per_atom": 5.4, "centre_eV": -1.72, "lower_mark_eV": -2.8, "upper_mark_eV": -0.9}}, "shares_within_0.3_eV_of_the_valence_band_top_percent": {"Se 4p": 64, "Te 5p": 30, "Ca 3d": 5, "the rest": 1}, "shares_within_0.3_eV_of_the_conduction_band_bottom_percent": {"Ca 3d": 92, "Se 4p": 2, "the rest": 7}, "shares_of_the_highest_filled_state_percent": {"Se 4p": 67, "Te 5p": 32, "Ca 3d": 1, "the rest": 1}, "shares_of_the_lowest_empty_state_percent": {"Ca 3d": 94, "the rest": 6}}, "structure": {"cell": {"a": 7.333, "b": 12.696, "c": 7.328, "beta": 109.5}, "sites": [["Ca", "4i", 0.2591, 0, 0.7443], ["Ca", "8j", 0.2427, 0.3277, 0.7452], ["Te", "2a", 0, 0, 0], ["Se", "2d", 0, 0.5, 0.5], ["Se", "4g", 0, 0.3334, 0], ["Se", "4h", 0, 0.1649, 0.5]], "relaxed_in": "r²SCAN+rVV10", "starting_structure": "a calculated one from the Alexandria database"}, "ground_state": {"method": "r²SCAN+rVV10", "program": "our DFT code", "energy_above_hull_meV_per_atom": 16, "magnetic_order": "none"}, "run_times": {"this_property": ["Our DFT code, r²SCAN+rVV10 single point with density of states, 2 runs (12 atoms, 4×4×4 k-mesh, 648-point k-mesh for the density of states): 34 to 35 s each on 16 vCPUs (AMD EPYC).", "Of these, the runs added for the analysis of the shells (methods run: r²SCAN+rVV10) used 9.3 vCPU-minutes.", "Of these, the runs added for the analysis of the band edges (methods run: r²SCAN+rVV10) used 9.1 vCPU-minutes.", "A calculation may also rest on runs that weren't added for it."]}}